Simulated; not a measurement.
{"formula": "Ti3Ir2Ga", "space_group": "P4/mmm", "property": "orbital make-up of the electronic states", "method": {"name": "r²SCAN, with Löwdin's projections of the states", "program": "our DFT code", "known_error": "In our tests on 61 crystals, our DFT code and VASP agreed within 0.05 eV on a centre and 1 point on a share nine times in ten, but another choice of orbitals often changes a share by 10 to 60% of itself, and typically moves a centre by 0.1 eV, or by 0.3 for an early metal's d and 0.7 for a metal's p."}, "notes": ["Our DFT code projects the states on free atoms' orbitals, made orthogonal by Löwdin's method, and our own script averages over energy, so counts and shares are approximate.", "A shell's centre is the mean energy of the middle 80% of its filled states, over all its element's atoms, and its marks are the means around their 10% and 90% points. Its count includes its share of the bonds, so a formally empty shell has one too.", "Energies are from the Fermi level, and states are counted down to −12 eV, or −17 for Ti 3d, Ga 4s and Ga 4p. A shell may have gaps between its marks, so its centre is a mean and needn't be a level. Weight in a distant band can pull a mark far out, and the centre too.", "Densities of states are of both spins, and are converged to about 5%, except beside narrow peaks and in dips. Those at the Fermi level are averaged over about 0.1 eV, so beside a steep edge they take in its tail.", "The rest of the states lies in shells that aren't named, such as most elements' outer s, or in no orbital, as between the atoms. Most metals' empty p shells aren't projected on, so their neighbours' counts and shares take in part of that weight.", "These states are calculated without spin–orbit coupling, which would split Ir 5d.", "The remaining notes are on the crystal's structure and ground state.", "r²SCAN can give a metal moments that are too large, or that the real one lacks, and can choose the wrong order."], "caution": "The crystal's structure or ground state is in some doubt; see the notes after the results.", "structure": {"cell": {"a": 2.897, "c": 10.994}, "sites": [["Ti", "1a", 0, 0, 0], ["Ti", "2g", 0, 0, 0.3171], ["Ir", "2h", 0.5, 0.5, 0.1523], ["Ga", "1d", 0.5, 0.5, 0.5]], "relaxed_in": "r²SCAN", "starting_structure": "a calculated one from the Alexandria database"}, "values": {"filled_shells": {"Ti 3d": {"electrons_per_atom": 2.8, "centre_eV": -2.39, "lower_mark_eV": -5.3, "upper_mark_eV": -0.3}, "Ir 5d": {"electrons_per_atom": 7.9, "centre_eV": -3.63, "lower_mark_eV": -5.4, "upper_mark_eV": -1.7}, "Ga 4s": {"electrons_per_atom": 1.2, "centre_eV": -6.74, "lower_mark_eV": -9.3, "upper_mark_eV": -3.1}, "Ga 4p": {"electrons_per_atom": 2.5, "centre_eV": -3.07, "lower_mark_eV": -7.2, "upper_mark_eV": -0.9}}, "states_at_the_fermi_level_per_eV_per_atom": 0.62, "mean_states_per_eV_per_atom_in_ranges_from_the_fermi_level": {"−1.5 to 0 eV": 0.63, "−0.3 to 0 eV": 0.61, "0 to 0.3 eV": 0.62, "0 to 1.5 eV": 1.0}, "shares_at_the_fermi_level_percent": {"Ti 3d": 68, "Ir 5d": 16, "Ga 4p": 6, "Ga 4s": 1, "the rest": 8}, "states_at_the_fermi_level_per_eV_per_atom_of_its_element": {"Ti 3d": 0.85, "Ir 5d": 0.3, "Ga 4s": 0.051, "Ga 4p": 0.22}}, "ground_state": {"method": "r²SCAN", "program": "our DFT code", "energy_above_hull_meV_per_atom": 40, "magnetic_order": "antiferromagnetic", "kind_of_order_is_decided_in_this_method": false}, "notes_on_the_results": {"notes": ["Within 1.5 eV of the Fermi level the density of states, per eV and atom and averaged over about 0.1 eV, is highest (1.43) at +1.30 eV. Within 1.5 eV of the Fermi level it is lowest (0.43) at −0.75 eV.", "The remaining notes are on the crystal's structure and ground state.", "The magnetic order is undecided, since the lowest states are too close to rank with confidence."]}, "run_times": {"this_property": ["Our DFT code, r²SCAN single point with density of states (12 atoms, 432 k-points, 1,587-point k-mesh for the density of states, spin-polarised): 35 s on 16 vCPUs (AMD EPYC)."]}}